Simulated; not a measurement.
{"formula": "ZnS", "space_group": "P6_3mc", "property": "lattice thermal conductivity", "of": {"temperature_K": 300}, "method": {"name": "the phonons' Boltzmann equation with three-phonon, four-phonon and isotope scattering, and wave-like tunnelling between branches, on forces from r²SCAN", "program": "The DFT code, phono3py 4.13 and FourPhonon 1.3, with our own scripts for the force constants", "known_error": "In our test of r²SCAN near 300 K on 44 crystals that are bonded in three dimensions, it lay typically 13% above single crystals' measured values and 50% above polycrystals', and one in ten was off by a factor of 2."}, "notes": ["The conductivity is a mean over directions, for the perfect lattice as it is at 0 K, whether or not that survives to this temperature.", "The force constants were fitted to the forces in 84 randomly displaced supercells, with Born charges found by perturbation theory with r²SCAN.", "The strongest bonds set the cubic forces' share, which says little of a loosely held atom.", "The carriers' medians are weighted by the heat that each mode carries, and that of the free path needn't be the product of the other two. These medians follow whichever modes still carry the heat, so more scattering can raise them.", "Branches are counted from the lowest at each wavevector.", "The phonons' mesh has 507 wavevectors, and a listed mode's share of the heat is that of all its equivalent wavevectors together. The modes nearest Γ also stand for the longer waves that the mesh misses, so their shares, and those of the lowest frequencies, depend on the mesh. The four-phonon rates are sampled at random, so the lifetime and share of a mode that is scattered mostly that way can be far off.", "Tunnelling between branches is in the conductivity, and is left out of the shares of the heat and of the medians.", "The grains' walls are taken to scatter every phonon. The values by axis within one grain have the bulk crystal's tunnelling.", "An element's sites are numbered in the order in which the structure lists them.", "Wavevectors q are in the reciprocal axes of the conventional cell.", "The remaining notes are on the crystal's structure and ground state.", "The gap in r²SCAN is typically 20 to 30% too narrow, by our tests."], "structure": {"cell": {"a": 3.81, "c": 24.913}, "sites": [["Zn", "2a", 0, 0, 0], ["Zn", "2b", "1/3", "2/3", 0.1249], ["Zn", "2b", "1/3", "2/3", 0.3751], ["Zn", "2b", "1/3", "2/3", 0.75], ["S", "2a", 0, 0, 0.0937], ["S", "2b", "1/3", "2/3", 0.2186], ["S", "2b", "1/3", "2/3", 0.4688], ["S", "2b", "1/3", "2/3", 0.8438]], "relaxed_in": "r²SCAN", "starting_structure": "a measured one from the Crystallography Open Database"}, "values": {"conductivity_W_per_m_K": 29, "conductivity_by_axis_W_per_m_K": {"a": 31, "b": 31, "c": 23}, "isotopically_pure_conductivity_W_per_m_K": 31, "conductivity_in_100_nm_grains_W_per_m_K": 8.9, "conductivity_by_axis_within_one_100_nm_grain_W_per_m_K": {"a": 10, "b": 10, "c": 6.7}, "frequency_below_which_heat_is_carried_in_100_nm_grains_cm-1": {"50%": 74, "90%": 142}, "percent_of_heat_by_the_lowest_three_branches_in_100_nm_grains": 27, "lattice_thermal_diffusivity_mm2_per_s": 15, "isochoric_heat_capacity_MJ_per_m3_K": 1.91, "heat_carriers": {"median_free_path_nm": 330, "median_speed_km_per_s": 2.7, "median_lifetime_ps": 120, "percent_of_heat_capacity_that_carries_half_the_heat": 0.76}, "frequency_below_which_heat_is_carried_cm-1": {"50%": 48, "90%": 106}, "percent_of_heat_by_frequency_cm-1": {"0 to 40": 27, "40 to 60": 34, "60 to 80": 21, "80 to 100": 7, "100 to 120": 3, "120 to 140": 4, "over 140": 4}, "percent_of_heat_by_branch": {"1": 15, "2": 17, "3": 8, "4": 8, "5": 20, "6": 3, "7 to 48": 30}, "modes_that_carry_the_most_heat": [{"branch": 5, "at": "q = (1/13, 0, 1/3)", "equivalent_wavevectors": 12, "frequency_cm-1": 48, "speed_km_per_s": 5.0, "lifetime_ps": 160, "percent_of_heat": 7.7}, {"branch": 5, "at": "q = (1/13, 0, 0)", "equivalent_wavevectors": 6, "frequency_cm-1": 42, "speed_km_per_s": 5.0, "lifetime_ps": 240, "percent_of_heat": 7.0}, {"branch": 2, "at": "q = (1/13, 0, 1/3)", "equivalent_wavevectors": 12, "frequency_cm-1": 26, "speed_km_per_s": 3.0, "lifetime_ps": 330, "percent_of_heat": 5.8}, {"branch": 1, "at": "q = (1/13, 0, 1/3)", "equivalent_wavevectors": 12, "frequency_cm-1": 25, "speed_km_per_s": 2.7, "lifetime_ps": 340, "percent_of_heat": 4.6}, {"branch": 2, "at": "q = (1/13, 0, 0)", "equivalent_wavevectors": 6, "frequency_cm-1": 22, "speed_km_per_s": 2.7, "lifetime_ps": 420, "percent_of_heat": 3.5}, {"branch": 1, "at": "q = (1/13, 0, 0)", "equivalent_wavevectors": 6, "frequency_cm-1": 21, "speed_km_per_s": 2.6, "lifetime_ps": 320, "percent_of_heat": 2.6}, {"branch": 10, "at": "q = (1/13, 0, 1/3)", "equivalent_wavevectors": 12, "frequency_cm-1": 64, "speed_km_per_s": 4.1, "lifetime_ps": 92, "percent_of_heat": 1.9}, {"branch": 3, "at": "q = (1/13, 0, 1/3)", "equivalent_wavevectors": 12, "frequency_cm-1": 32, "speed_km_per_s": 2.6, "lifetime_ps": 200, "percent_of_heat": 1.6}], "heat_capacity_weighted_anharmonic_linewidth_percent_of_frequency": 1.8, "cubic_forces_at_classical_thermal_displacements_percent_of_harmonic": 21, "four_phonon_percent_of_heat_carrying_phonons_scattering": 17, "tunnelling_percent_of_conductivity": 1}, "measured": ["Measured on ZnS (F-43m): thermal conductivity 27 W/(m K) (m-ZnS grade).", "Measured on ZnS (wurtzite, P63mc): thermal conductivity 27 W/(m K) (in the basal plane).", "Measured on ZnS (cubic, F-43m): thermal conductivity 0.27 W/(cm K) (300 K).", "Measured on ZnS (zincblende, F-43m): thermal conductivity 0.264 W/(cm K), or 26.4 W/(m K) (273 K).", "Measured on ZnS (phase not stated): thermal conductivity 27 W/(m K) (polycrystal, CVD, multispectral grade).", "Measured on ZnS (phase not stated): thermal conductivity 27.2 W/(m K) (293 K).", "Measured on ZnS (sphalerite, F-43m): thermal conductivity 26.6 W/(m K) (single crystal, 273 K)."], "ground_state": {"method": "r²SCAN", "program": "dft", "energy_above_hull_meV_per_atom": 0, "magnetic_order": "none"}, "notes_on_the_results": {"notes": ["The conductivity would be 22% higher without four-phonon scattering, and 1% lower in the relaxation-time approximation.", "Our own correction for the longest sound waves, which phono3py's mesh samples poorly, gives 14% of the conductivity.", "Tunnelling isn't calculated again for the mean values without four-phonon scattering, with one isotope of each element and in grains, but is held at 0.37 W/(m K).", "By the fitted force constants, the lowest optical mode at Γ is 34 cm⁻¹, moving the atoms mostly perpendicular to c, with 69% of its kinetic energy on Zn (33% on Zn2 and 24% on Zn1) and 31% on S (15% on S1 and 10% on S3); and the lowest mode of the waves that double the cell, at A, is 18 cm⁻¹, moving the atoms mostly perpendicular to c, with 68% of its kinetic energy on Zn (17% on Zn1 and 17% on Zn2) and 32% on S. Under 40 cm⁻¹ the fit can be off by tens of cm⁻¹, and can hide a weak instability.", "A separate calculation of its harmonic spectrum, by frozen waves, found no imaginary mode at its own wavevectors."]}, "run_times": {"this_property": ["Drawing of randomly displaced supercells: 3 s on 4 vCPUs (AMD EPYC).", "r²SCAN single point, 88 runs: from 8 s (48 atoms, 9 k-points) to 32 s (80 atoms, 12 k-points) on 16 vCPUs (AMD EPYC), summing to 21 min.", "r²SCAN DFPT permittivity and Born charges with their ground state (16 atoms, 98 k-points, further k-points of its own for the field's response): 71 s on 16 vCPUs (Intel Xeon).", "phono3py and FourPhonon, phonon Boltzmann transport with three-phonon scattering and randomly sampled four-phonon processes, after a fit of force constants to given forces (16 atoms, 507 three-phonon q-points): 5.6 min on 16 vCPUs (AMD EPYC).", "Together these used 7.4 vCPU-hours."]}}